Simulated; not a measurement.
{"formula": "Sc6RuZn3", "space_group": "P2_1/m", "property": "Mössbauer parameters", "of": {"nucleus": "99Ru"}, "method": {"name": "r²SCAN", "program": "dft", "known_error": "In our tests its isomer shifts missed 11 measured ones by 0.06 mm/s on average, of a range of 1.9."}, "notes": ["The parameters are for atoms at rest. Velocities are for the γ ray of 89.4 keV. The coupling is eQVzz, for the excited level's tabulated quadrupole moment Q of +231 mb (Stone, IAEA, INDC(NDS)-0833, 2021).", "The isomer shift is against Ru metal, from the density at the nucleus by a straight line that is fitted to the measured shifts of 11 sites. Four of those are complex ions, which we calculated in salts of our own choice. We haven't compared this nucleus's calculated couplings with measured ones."], "structure": {"cell": {"a": 8.228, "b": 4.738, "c": 10.433, "beta": 109.11}, "sites": [["Sc", "2e", 0.0252, 0.25, 0.4099], ["Sc", "2e", 0.2662, 0.25, 0.0031], ["Sc", "2e", 0.3751, 0.25, 0.3404], ["Sc", "2e", 0.3842, 0.25, 0.6374], ["Sc", "2e", 0.6523, 0.25, 0.1728], ["Sc", "2e", 0.8302, 0.25, 0.834], ["Ru", "2e", 0.5409, 0.25, 0.9015], ["Zn", "2e", 0.093, 0.25, 0.7201], ["Zn", "2e", 0.7314, 0.25, 0.5299], ["Zn", "2e", 0.9809, 0.25, 0.1322]], "relaxed_in": "r²SCAN", "starting_structure": "a calculated one from the Alexandria database"}, "values": {"sites": {"Ru": {"isomer_shift_mm_per_s": 0.1, "quadrupole_coupling_mm_per_s": 0.65, "Vzz_1e21_V_per_m2": 8.39, "asymmetry": 0.7, "Vzz_axis": "at 37° to its shortest bond (to Sc)"}}}, "ground_state": {"method": "r²SCAN", "program": "dft", "energy_above_hull_meV_per_atom": 32, "magnetic_order": "none"}, "notes_on_the_results": {"notes": ["By Löwdin's projections, Ru's d orbitals hold 7.59 electrons, and dxy + dx²−y² − (dxz + dyz)/2 − dz² is −0.05, with z along the axis of Vzz. These counts move charge from anions to cations, so they compare only between sites with like neighbours, and to about 0.03 electron. A positive imbalance makes Vzz more positive, but uneven p orbitals, which aren't counted, often outweigh it."]}, "run_times": {"this_property": ["r²SCAN single point with electric field gradients, 2 runs (20 atoms): 15 s (240 k-points) and 92 s (480 k-points) on 16 vCPUs.", "r²SCAN single point (20 atoms, 240 k-points): 25 s on 16 vCPUs (AMD EPYC).", "Together these used 35 vCPU-minutes."]}}